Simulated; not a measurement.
{"formula": "YPd3S4", "space_group": "Pm-3n", "property": "shifts of the vibrations at Γ with pressure", "method": {"name": "harmonic modes at Γ, from force constants by perturbation theory in r²SCAN, in cells with 2% less and more volume, with the shape and atoms relaxed", "program": "The DFT code, with our own scripts for the modes and their slopes", "known_error": "In our only test on a metal, Sb, the slope was nearly twice the measured one, while in 14 insulators without moments, half of 62 measured slopes, all under 10 cm⁻¹ per GPa, were met within 0.4."}, "notes": ["A Grüneisen parameter is −d ln ν/d ln V, and a slope is that times the frequency over the bulk modulus, both at zero pressure and 0 K.", "Under 50 cm⁻¹ neither a Grüneisen parameter nor a slope counts as a value, since a small error in the forces can change them much.", "In our tests, two codes' Grüneisen parameters differed by up to 0.15 for lines above 170 cm⁻¹, and mostly by up to 0.4 for those from 90 to 150, and none under 90 was compared. For a line near 90 cm⁻¹ that pressure softens fast, they were −5.9 and −4.4.", "In our tests on 20 non-magnetic metals in r²SCAN, 1.5 times the k-points along each axis changed the highest line's Grüneisen parameter by 3% or less in 18, and by 10 and 14% in the other two.", "The k-points can move a metal's low modes far: in our tests a denser mesh raised one by half in one metal, and made a large imaginary one real in another."], "caution": "Some of these results are doubtful; see the notes after them.", "structure": {"cell": {"a": 6.672}, "sites": [["Y", "2a", 0, 0, 0], ["Pd", "6c", 0.25, 0, 0.5], ["S", "8e", 0.25, 0.25, 0.25]], "relaxed_in": "r²SCAN", "starting_structure": "a calculated one from the Materials Project"}, "values": {"highest_mode_slope_cm-1_per_GPa": 5.2, "highest_mode_gruneisen_parameter": 1.63, "least_gruneisen_parameter_of_modes_from_50_cm-1": -0.1, "modes": [{"frequency_cm-1": 49, "symmetry": "A2g", "allowed_in": "neither Raman nor infrared", "gruneisen_parameter": null, "slope_cm-1_per_GPa": null, "kinetic_energy_and_motion": "Pd 100%"}, {"frequency_cm-1": 65, "symmetry": "T1u", "allowed_in": "infrared", "gruneisen_parameter": 2.1, "slope_cm-1_per_GPa": 1.2, "kinetic_energy_and_motion": "Y 76%, Pd 19%"}, {"frequency_cm-1": 69, "symmetry": "Eg", "allowed_in": "Raman", "gruneisen_parameter": 0.6, "slope_cm-1_per_GPa": 0.3, "kinetic_energy_and_motion": "Pd 99%"}, {"frequency_cm-1": 80, "symmetry": "T1g", "allowed_in": "neither Raman nor infrared", "gruneisen_parameter": 0.9, "slope_cm-1_per_GPa": 0.6, "kinetic_energy_and_motion": "Pd 61%, S 39%"}, {"frequency_cm-1": 104, "symmetry": "A2u", "allowed_in": "neither Raman nor infrared", "gruneisen_parameter": 5.3, "slope_cm-1_per_GPa": 4.8, "kinetic_energy_and_motion": "S 100%"}, {"frequency_cm-1": 107, "symmetry": "T1u", "allowed_in": "infrared", "gruneisen_parameter": -0.1, "slope_cm-1_per_GPa": -0.1, "kinetic_energy_and_motion": "Pd 95%"}, {"frequency_cm-1": 116, "symmetry": "T2u", "allowed_in": "neither Raman nor infrared", "gruneisen_parameter": 2.4, "slope_cm-1_per_GPa": 2.4, "kinetic_energy_and_motion": "Y 99%"}, {"frequency_cm-1": 141, "symmetry": "T2g", "allowed_in": "Raman", "gruneisen_parameter": 1.9, "slope_cm-1_per_GPa": 2.3, "kinetic_energy_and_motion": "Pd 82%, S 18%"}, {"frequency_cm-1": 178, "symmetry": "T2u", "allowed_in": "neither Raman nor infrared", "gruneisen_parameter": 1.64, "slope_cm-1_per_GPa": 2.5, "kinetic_energy_and_motion": "Pd 97%"}, {"frequency_cm-1": 204, "symmetry": "T1g", "allowed_in": "neither Raman nor infrared", "gruneisen_parameter": 1.68, "slope_cm-1_per_GPa": 3.0, "kinetic_energy_and_motion": "S 80%, Pd 20%"}, {"frequency_cm-1": 205, "symmetry": "T1u", "allowed_in": "infrared", "gruneisen_parameter": 2.18, "slope_cm-1_per_GPa": 3.9, "kinetic_energy_and_motion": "S 89%"}, {"frequency_cm-1": 284, "symmetry": "Eu", "allowed_in": "neither Raman nor infrared", "gruneisen_parameter": 1.82, "slope_cm-1_per_GPa": 4.5, "kinetic_energy_and_motion": "S 100%; stretches Pd–S"}, {"frequency_cm-1": 285, "symmetry": "A2g", "allowed_in": "neither Raman nor infrared", "gruneisen_parameter": 1.2, "slope_cm-1_per_GPa": 3.0, "kinetic_energy_and_motion": "S 100%"}, {"frequency_cm-1": 318, "symmetry": "T2g", "allowed_in": "Raman", "gruneisen_parameter": 1.83, "slope_cm-1_per_GPa": 5.0, "kinetic_energy_and_motion": "S 82%, Pd 18%; stretches Pd–S"}, {"frequency_cm-1": 329, "symmetry": "T2u", "allowed_in": "neither Raman nor infrared", "gruneisen_parameter": 1.91, "slope_cm-1_per_GPa": 5.5, "kinetic_energy_and_motion": "S 98%; stretches Pd–S"}, {"frequency_cm-1": 333, "symmetry": "T1g", "allowed_in": "neither Raman nor infrared", "gruneisen_parameter": 2.01, "slope_cm-1_per_GPa": 5.8, "kinetic_energy_and_motion": "S 82%, Pd 18%; stretches Pd–S"}, {"frequency_cm-1": 352, "symmetry": "T1u", "allowed_in": "infrared", "gruneisen_parameter": 1.86, "slope_cm-1_per_GPa": 5.7, "kinetic_energy_and_motion": "S 77%, Pd 23%; stretches Pd–S"}, {"frequency_cm-1": 370, "symmetry": "Eg", "allowed_in": "Raman", "gruneisen_parameter": 1.63, "slope_cm-1_per_GPa": 5.2, "kinetic_energy_and_motion": "S 99%; stretches Pd–S"}], "bulk_modulus_GPa": 115}, "ground_state": {"method": "r²SCAN", "program": "dft", "energy_above_hull_meV_per_atom": 4, "magnetic_order": "none"}, "notes_on_the_results": {"notes": ["If it's really a metal, free electrons largely hide the infrared lines.", "A separate calculation of its harmonic spectrum, by frozen waves, found no imaginary mode at its own wavevectors."]}, "run_times": {"this_property": ["r²SCAN relaxation in a fixed cell, 3 runs (16 atoms, 500 k-points, 1 step): 8 to 9 s each on 16 vCPUs (AMD EPYC), summing to 26 s.", "r²SCAN DFPT Γ-point phonons with their ground state, 3 runs (16 atoms, 500 k-points): 21 to 22 min each on 16 vCPUs (AMD EPYC), summing to 64 min.", "Together these used 17 vCPU-hours."]}}